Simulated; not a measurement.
{"formula": "USnN", "space_group": "P4/nmm", "property": "magnetic ground state among collinear orders", "method": {"name": "r²SCAN", "program": "dft", "known_error": "On compounds of Ce, Yb and the actinides in our tests, it told rightly whether a magnet has a net moment or is an antiferromagnet in 29 of 41, and gave moments to 30 of 43 that have no magnetic order. Its competing phases and elements may have used any of our builds. Put on one zero, their energies agreed within 0.13 meV per atom in nine of ten, but about one magnetic run in fifty ended in another state."}, "notes": ["The moments are spins alone, and a site's is that within a sphere whose radius is about 0.4 of its atom's shortest bond.", "The values with spin–orbit coupling rest on a further run, with no atom moved and the spins started along c. All the others leave it out. A small change in an actinide's spin doesn't show that the coupling matters little.", "The polarisation is averaged over about 0.1 eV.", "A partly filled 5f shell has several states in r²SCAN, and a calculation can end in one that is up to 0.1 eV per atom above the lowest, with another gap and another ranking of the magnetic orders. In our tests, r²SCAN's volumes for metals with moments on uranium ran from 4% too small to 7% too large. In our tests against measurement, r²SCAN bound U₂N₃ too strongly, by 0.12 to 0.15 eV per atom, though it had UN's formation energy right.", "The moments on uranium are the spins alone, without the orbital moment, which opposes the spin and is usually as large or larger. The real moments on uranium, and their order, may be quite different, and in many such metals they vanish.", "The fillings of the 5f orbitals in these states weren't compared, so some of the difference between them may not be a coupling of the spins.", "DFT can miss strong correlation in the 5f bands of uranium, so the real states at the Fermi level may be quite different.", "r²SCAN can give a metal moments that are too large, or that the real one lacks, and can choose the wrong order."], "caution": "Some of these results are doubtful; see the notes after them.", "values": {"magnetic_order": "ferromagnetic", "kind_of_order_is_decided_in_this_method": true, "net_moment_μB_per_formula_unit": 1.87, "magnetisation_T": 0.35, "site_moments_μB": {"U": 1.54, "Sn": -0.04, "N": -0.12}, "spin_polarisation_at_fermi_level_percent": 71, "with_spin_orbit": {"sizes_of_spin_moments_μB": {"U": 1.39}, "net_spin_moment_μB_per_formula_unit": 1.72}, "without_it_on_the_same_k_points": {"sizes_of_spin_moments_μB": {"U": 1.53}, "net_spin_moment_μB_per_formula_unit": 1.85}, "list_of_orders": [{"order": "parallel spins", "energy_meV_per_magnetic_atom": 0}, {"order": "spins opposed in all of the U–U pairs at 3.56 Å, none at 3.97 Å and none at 6.28 Å", "energy_meV_per_magnetic_atom": 34}, {"order": "spins opposed in 1/4 of the U–U pairs at 3.56 Å, half at 3.97 Å and 1/4 at 6.28 Å", "energy_meV_per_magnetic_atom": 37}, {"order": "spins opposed in half of the U–U pairs at 3.56 Å, all at 3.97 Å and half at 6.28 Å", "energy_meV_per_magnetic_atom": 55}]}, "structure": {"origin_choice": 2, "cell": {"a": 3.969, "c": 7.832}, "sites": [["U", "2c", 0.25, 0.25, 0.1403], ["Sn", "2c", 0.25, 0.25, 0.5811], ["N", "2a", 0.75, 0.25, 0]], "relaxed_in": "r²SCAN", "starting_structure": "a guess, made by putting other elements into another crystal's structure, and relaxing or resizing it with learned potentials"}, "ground_state": {"method": "r²SCAN", "program": "dft", "energy_above_hull_meV_per_atom": 0}, "notes_on_the_results": {"notes": ["By their coarse meshes of k-points, the list's energies can be several meV off.", "This is the lowest state found from eight collinear starts. The list's distances and energies, per U, are from rougher runs with fewer k-points, on the structure relaxed from parallel spins. With the two compared states relaxed and with the full k-points, the best other state lies 34 meV per U higher. The list leaves out further states, from +60 up."]}}